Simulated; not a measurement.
{"formula": "Rb2Mg2O3", "space_group": "P2_1/c", "property": "band gap", "method": {"name": "HSE06, without phonons or spin–orbit coupling, but for the values that name the coupling", "program": "dft", "known_error": "In our tests on four oxides of alkali or alkaline-earth metals to which it gave over 4 eV, HSE06 was 1.0 to 1.7 eV narrower than the measured band gap."}, "notes": ["HSE06's band edges were sought on its k-mesh, at points where the ground state's bands lie at or near their edges, and where its own levels pointed to a narrower gap. So a place that symmetry doesn't fix is usually taken from those bands, and is only rough.", "Coordinates of k are in the reciprocal axes of the conventional cell.", "In hindsight, the tests on four oxides probably overstate HSE06's error by about a fifth, since for Li₂O and CaO they set its indirect gap against a measured one that is probably direct. With its direct gaps for those two, HSE06 is about 0.8 to 1.35 eV too narrow."], "caution": "The crystal's structure or ground state is in some doubt; see the notes after the results.", "structure": {"cell": {"a": 5.943, "b": 6.223, "c": 6.619, "beta": 113.26}, "sites": [["Rb", "4e", 0.1815, 0.1195, 0.4209], ["Mg", "4e", 0.3381, 0.6046, 0.5783], ["O", "2a", 0, 0, 0], ["O", "4e", 0.4161, 0.6496, 0.3053]], "relaxed_in": "r²SCAN", "starting_structure": "a calculated one from the Alexandria database"}, "values": {"band_gap_eV": 4.52, "gap_type": "indirect", "valence_top_at": "near k = (0.26, 0.01, −0.43)", "conduction_bottom_at": "Γ", "least_direct_gap_eV": 4.59, "least_direct_gap_at": "Γ", "band_gap_with_spin_orbit_eV": 4.52}, "ground_state": {"method": "r²SCAN", "program": "dft", "energy_above_hull_meV_per_atom": 66, "band_gap_eV": 3.63, "magnetic_order": "none"}, "notes_on_the_results": {"notes": ["Spin–orbit coupling doesn't change the gap in r²SCAN on this structure, and so is taken not to change HSE06's.", "The remaining notes are on the crystal's structure and ground state.", "Learned potentials relaxed some other structures of this formula and put them higher, and DFT didn't calculate them, so one may still be lower."]}, "run_times": {"this_property": ["HSE06 single point with band energies (14 atoms, 24 k-points, bands at 5 k-points): 16 s on 16 vCPUs (Intel Xeon).", "r²SCAN+SOC single point with band energies (14 atoms, 40 k-points, with a search for the band edges over many further k-points): 14 s on 16 vCPUs (Intel Xeon).", "Together these used 8.0 vCPU-minutes.", "Of these, the runs added for a study of the band edges with spin–orbit coupling (methods run: r²SCAN+SOC) used 3.7 vCPU-minutes.", "A calculation may also rest on runs that weren't added for it."]}}